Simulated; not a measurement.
{"formula": "La12Fe6Sn", "space_group": "Im-3", "property": "relaxed structure and formation energy", "method": {"name": "r²SCAN", "program": "dft", "known_error": "On magnetic metals in our tests, it missed measured formation enthalpies by 0.08 eV per atom and volumes by 2% on average. Its competing phases and elements may have used any of our builds. Put on one zero, their energies agreed within 0.13 meV per atom in nine of ten, but about one magnetic run in fifty ended in another state."}, "notes": ["A learned potential took the relaxation's first steps, and DFT finished it. No distortion of lower symmetry was looked for, except any that an order of spins or orbitals brings, so the crystal may be unstable against one.", "The values with spin–orbit coupling rest on a further run, with no atom moved and the spins started along c. All the others leave it out.", "The hull is built from a list of measured and predicted phases of these elements, in the same method. Most of those were relaxed by a learned potential and then loosely by DFT, which in a few left the potential's cell as it was.", "In our tests the cohesive energies of 22 transition metals missed by 0.4 eV per atom on average, and a compound carries its elements' errors in proportion.", "The states at the Fermi level are averaged over about 0.1 eV.", "The formation energy is relative to double hcp La, ferromagnetic bcc Fe and grey Sn.", "Our list of phases has no other structure of this formula, so none was compared.", "r²SCAN puts the magnetic metals Cr, Fe and Co too low in energy beside many of their compounds, so one that has been made can seem unstable, most of all where that element is among its competing phases. In our tests, the formation energies of CoSb, Co₂P, Zr₂Co, HfCo₂, FeGe, FeSi and Cr₃Si lay about 0.1 to 0.2 eV per atom above measured ones, but those of Pt's alloys with Cr or Fe (CrPt₃, FePt, FePt₃ and Fe₃Pt) lay about as far below. r²SCAN puts grey tin, the reference for Sn, about 0.1 eV per atom too far below white tin, the metal (against the real difference in Mehl et al., arXiv:2010.07168). So a metal's formation energy can be about 0.1 eV too high for each Sn atom, as our fit to measured intermetallics also finds, with a wide scatter. That changes its energy above the hull only where elemental Sn is a competing phase.", "A non-collinear magnetic order, of which none was calculated, may be lower.", "r²SCAN can give a metal moments that are too large, or that the real one lacks, and can choose the wrong order."], "caution": "Some of these results are doubtful; see the notes after them.", "values": {"formation_energy_eV_per_atom": 0.036, "energy_above_hull_meV_per_atom": 153, "cohesive_energy_eV_per_atom": 4.09, "band_gap_eV": 0.0, "states_at_fermi_level_per_eV_per_atom": 0.95, "unenhanced_sommerfeld_coefficient_mJ_per_K2_per_mol_of_atoms": 2.23, "density_g_per_cm3": 6.41, "volume_Å3_per_atom": 28.91, "magnetic_order": "antiferromagnetic", "net_moment_μB_per_formula_unit": 0.0, "formation_energy_with_spin_orbit_eV_per_atom": 0.034, "band_gap_with_spin_orbit_eV": 0.0, "states_at_fermi_level_with_spin_orbit_per_eV_per_atom": 0.95, "dimensions_of_bonding": 3, "is_polar": false, "nearest_neighbours_Å": {"Fe–Fe": 2.21, "La–Fe": 2.9, "La–Sn": 3.69}, "neighbours": {"La": "4 Fe (1 at 2.90, 2 at 3.09 and 1 at 3.72 Å), 1 Sn at 3.69 Å and 10 La at 3.76 to 4.12 Å", "Fe": "1 Fe at 2.21 Å and 8 La (2 at 2.90, 4 at 3.09 and 2 at 3.72 Å)", "Sn": "12 La at 3.69 Å [icosahedron]"}, "energy_above_that_mixture_meV_per_atom": 153}, "structure": {"cell": {"a": 10.318}, "sites": [["La", "24g", 0, 0.1952, 0.3002], ["Fe", "12e", 0.1071, 0, 0.5], ["Sn", "2a", 0, 0, 0]], "relaxed_in": "r²SCAN", "before_relaxation": {"source": "a guess, made by putting other elements into a known structure and scaling its cell", "space_group": "Im-3", "cell": {"a": 10.229}, "sites": [["La", "24g", 0, 0.1916, 0.3117], ["Fe", "12e", 0.111, 0, 0.5], ["Sn", "2a", 0, 0, 0]]}}, "notes_on_the_results": {"notes": ["In its magnetic order, a distortion strains the crystal by up to 0.9% and shifts atoms by up to 0.03 Å, which is averaged out in the structure that is given."]}, "run_times": {"relaxation_and_ground_state": ["The learned potential PET-OMat, first guess at the structure, which DFT may not use (19 atoms): 7 s on 4 vCPUs (Intel Xeon).", "r²SCAN single point, 2 runs (19 atoms): 31 s (3×3×3 k-mesh, spin-polarised) and 32 s (5×5×5 k-mesh, light settings) on 4 vCPUs (Intel Xeon).", "r²SCAN single point, 18 runs (spin-polarised): from 9 s (19 atoms, 5×5×5 k-mesh, light settings) to 4.7 min (38 atoms, 108 k-points) on 16 vCPUs, summing to 21 min.", "r²SCAN relaxation, 3 runs (spin-polarised): from 68 s (19 atoms, 5×5×5 k-mesh, 8 steps) to 2.4 min (38 atoms, 54 k-points, 5 steps) on 16 vCPUs, summing to 4.7 min.", "r²SCAN single point with band energies (38 atoms, 108 k-points, bands at 72 k-points, spin-polarised): 4.9 min on 16 vCPUs (Intel Xeon).", "r²SCAN single point with density of states (38 atoms, 3×3×3 k-mesh, 6×6×6 k-mesh for the density of states, spin-polarised): 3.0 min on 16 vCPUs (Intel Xeon).", "r²SCAN+SOC single point with density of states (38 atoms, 3×3×3 k-mesh, 6×6×6 k-mesh for the density of states): 17 min on 16 vCPUs (Intel Xeon).", "Together these used 13 vCPU-hours."]}}